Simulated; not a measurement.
{"formula": "AgAuF4", "space_group": "I4/mcm", "property": "point defect", "of": {"defect": "interstitial Au"}, "method": {"name": "r²SCAN supercell at one k-point, searched from several starting structures in PBEsol, corrected for its size, and set against HSE06's band edges", "program": "VASP 6.6.1, with our DFT code for the band edges and the permittivity, and pydefect 0.10.1 for the correction", "known_error": "This sort of defect wasn't checked systematically, but donors' levels deeper than 0.1 eV were 0.4 eV from measured ones on average, and anion vacancies' 0.6 eV; formation energies were 0.5 eV off for Schottky and Frenkel pairs, nearly all in halides, and a like calculation of neutral oxygen vacancies was 0.8 eV off."}, "notes": ["Charges from +3 to −1 were calculated, in a supercell of 60 atoms whose images lie 10.5 Å apart. There, at one mean-value k-point, away from Γ, VASP relaxed six defect structures with PBEsol, and then, with r²SCAN, the best at each charge that the defect held. A relaxation stops, often at its first step in the second functional, once it is predicted to gain under 4 meV more in the first or 8 meV in the second, and that gain is counted. One that runs out of steps may have up to 50 meV left. The size correction (after Kumagai and Oba) uses a static permittivity of 5.6 to 6.9 by axis.", "The band edges are HSE06's, by our DFT code, 2.7 eV apart. Aligned by the mean electrostatic potential, HSE06's valence-band top lies 0.91 eV below r²SCAN's, and its conduction-band bottom 0.59 eV above r²SCAN's, whose gap is 1.17 eV with the supercell's settings. These values leave out spin–orbit coupling, which narrows the ground state's gap by 0.03 eV. Unless it is said below, a deep level stays put while those edges move, so its depth changes by that edge's shift.", "Each charge's spin was chosen at a k-point that splits degenerate levels, and in PBEsol unless another came close there, so a higher one may be the true one. Only its likeliest places were calculated, so a lower one may have been missed. Only the nearest neighbours are listed, so longer bonds may be left out.", "The remaining notes are on the crystal's structure and ground state.", "r²SCAN puts Cu's and Ag's filled d levels too high, so such a compound's gap is typically 1 to 2 eV too narrow, and can close."], "caution": "Some of these results are doubtful; see the notes after them.", "values": {"stable_charges": null, "transition_levels": null, "formation_energy_with_fermi_level_at_valence_band_top_eV": null, "formation_energy_with_fermi_level_in_mid_gap_eV": null}, "structure": {"cell": {"a": 5.731, "c": 10.746}, "sites": [["Ag", "4a", 0, 0, 0.25], ["Au", "4d", 0, 0.5, 0], ["F", "16l", 0.1709, 0.6709, 0.1277]], "relaxed_in": "r²SCAN", "starting_structure": "a measured one from the Crystallography Open Database"}, "ground_state": {"method": "r²SCAN", "program": "our DFT code", "energy_above_hull_meV_per_atom": 0, "magnetic_order": "none"}, "notes_on_the_results": {"notes": ["The defect's levels aren't settled, since at a charge of −1 a run didn't finish or didn't settle.", "The study goes on without counting those runs of the defect, so none of the numbers below is settled. That leaves no calculated state at a charge of −1, though one there may be stable. It may lie far lower, so any formation energy below may be far too high, and any charge beyond those that were calculated is a guess. As the Fermi level rises through the gap, the defect's charge goes from +1 to 0. (+1/0) lies 1.59 eV above the valence-band top and 1.07 eV below the conduction-band bottom.", "At a charge of +1, it has 8 F at 2.69 Å, 2 Ag at 2.78 Å and 4 Au at 2.95 Å. At a charge of 0, with one unpaired electron and 58% of the atoms' spin on four Au, it has 8 F at 2.70 Å, 2 Ag at 2.76 Å and 4 Au at 2.94 Å.", "Formation energy, not settled: 2.34 eV with the Fermi level in mid-gap (1.01 eV at the valence-band top and 2.60 eV at the conduction-band bottom), under the conditions of growth that favour the defect most, with a chemical potential, counted from the element at 0 K, of 0.00 eV for Au, in equilibrium with elemental Au. Under the conditions that favour it least, it costs 1.57 eV more.", "At a charge of 0 the defect can capture a hole from the valence-band top, which frees 1.59 eV. Its luminescence isn't settled, since its levels aren't, so these numbers are only for information. The atoms then move, by 1.0 amu^½ Å in mass-weighted distance, and give 0.26 eV to phonons, so the emission peaks at 1.34 eV. Of that relaxation, 0.11 eV is the correction for the cell's size, mostly for the ions' polarisation beyond it. The motion and its forces are only those within the cell. By the forces that set off that motion, the phonons' mean energy is 51 meV, and so the Huang–Rhys factor is 5.0. That makes the band 0.27 eV wide at half its height in the cold, and 0.31 eV at 300 K. The two states' parabolas cross 1.7 eV up, which is the classical barrier to capture without light. Any error in HSE06's gap passes into these energies.", "At a charge of −1 at least one starting structure didn't settle, or rearranged the whole cell, and is left out. Where Au has a partly filled d or f shell, its levels are less sure, since r²SCAN misplaces such a shell."]}, "run_times": {"this_property": ["Our DFT code, r²SCAN single point, 2 runs (12 atoms): 8 s (75 k-points) and 9 s (245 k-points) on 4 vCPUs (AMD EPYC).", "Our DFT code, HSE06 single point with band energies (12 atoms, 5×5×5 k-mesh, bands at 1 k-point): 54 s on 16 vCPUs (AMD EPYC).", "Our DFT code, r²SCAN single point with band energies (12 atoms, 5×5×5 k-mesh, bands at 4 k-points): 8 s on 4 vCPUs (AMD EPYC).", "Our DFT code, r²SCAN DFPT Γ-point phonons, permittivity and Born charges with their ground state (12 atoms, 147 k-points, further k-points of its own for the field's response): 42 s on 16 vCPUs (AMD EPYC).", "pydefect, finite-size charge corrections, 7 runs: 2 to 3 s each on 4 vCPUs (AMD EPYC), summing to 20 s.", "Its runs, timed or not, include those on the perfect crystal, and any on an element, but not those behind its hull of competing phases."]}}